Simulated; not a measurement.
{"material": "amorphous SiO₂/largely crystalline HfO₂ with an oxide layer of 75% Na and 25% In", "family": "dipole layers between amorphous silica and largely crystalline hafnia", "design": {"dopant": "In", "codopant": "Na", "share": 75}, "added_cations_1e14_per_cm2": {"In": 1.81, "Na": 5.44}, "method": "Learned potentials made this structure. NEP89 quenched the two films, and PET-MAD relaxed them, and then, with every mass set to 25 u, melted the middle of the stack at 5000 K, held it at 3200 K for 4.5 ps, cooled it to 1400 K in 9 ps and then to 100 K, and relaxed it. r²SCAN at 500 eV (PAW, Γ point, dipole correction) then relaxed it for up to 12 steps, towards 0.12 eV/Å. Atoms tagged 0 stayed where the potentials put them, and those tagged 2 moved as one body. The undoped stacks' and crystalline oxides' values were calculated beforehand in the DFT code, with the same PAW files. A threshold shift is the vacuum step of a blank, which is the same stack with a layer of HfO₂, less this stack's.", "check_against_measurements": "This method missed its check: for six elements, differences between mean shifts were 0.32 V off, where 0.25 was allowed and predicting no change gives 0.44. That supports a large change's direction, and not its size. The other quantities are unchecked. No measured shift was compared for In. No measured shift was compared for Na.", "limits": "There is no silicon channel, gate metal or fixed charge, and the layer was put at the interface by hand. The potentials have no explicit long-range electrostatics. PET-MAD's energies favour large dipoles more than r²SCAN's do, so it probably exaggerates differences between layers. The slab's free faces can set its gap. The melt's height is fixed by an assumed volume for each oxide, which the added thickness mostly repeats.", "note": "This is one small glass. Its step scatters from glass to glass by 0.6 to 1.2 V, depending on the layer, so only the mean of many is a prediction. A state's shares are as the DFT code divides it among the atoms, and another division would give other shares.", "zero_of_the_shifts": "The blank only adds HfO₂ to HfO₂, which should shift nothing, yet its vacuum step lies 0.26 ± 0.05 V from that of the stack with no layer, for an unknown cause. So the zero of these shifts is unsure by about that much, and those from the blank were mostly more negative than the measured ones.", "threshold_shift_of_all_cells_V": {"mean": -1.382, "standard_error": 0.087, "cells": 126, "mean_from_the_stack_with_no_layer": -1.115}, "r2SCAN": {"vacuum_step_hafnia_less_silica_eV": -1.048, "slab_gap_eV": 3.632, "highest_filled_state_shares": {"O": 0.95, "Si": 0.04, "Hf": 0.0, "Na": 0.01, "In": 0.0}, "lowest_empty_state_shares": {"O": 0.5, "Si": 0.03, "Hf": 0.3, "Na": 0.05, "In": 0.12}, "threshold_shift_V": -0.123, "largest_force_left_eV_per_angstrom": 0.244, "dopants": {"In": {"effective_coordination_number": 4.18, "oxygen_bond_angstrom": 2.072, "share_of_its_oxygens_on_Si": 0.67, "share_of_its_oxygens_on_Hf": 0.44}, "Na": {"effective_coordination_number": 3.9, "oxygen_bond_angstrom": 2.355, "share_of_its_oxygens_on_Si": 0.57, "share_of_its_oxygens_on_Hf": 0.52}}, "Si_O_Si_bridges": 42, "oxygens_on_one_Si": 12, "O_O_bonds": 0}, "structure_from_the_learned_potentials": {"cell_angstrom": [10.5, 10.5, 28.0], "elements": "O O O O O Si Si O O O O O O O Si O O Si O O O Si Si Si Si O O Si O O O Si O Si O O O O O O O Si O O O Si O Si O O Si Si O O Si O Si O O Si Si O O O Si O Si O O Si O Si Hf Hf Hf Hf Hf O O O O Hf O O Hf O Hf Hf Hf O O O O Hf O Hf O O O O O O O O O O O O O O O Hf Hf O Hf O Hf O O O Hf O Hf O O O O Hf O Hf O Hf Hf Hf O O O O O O O O O Hf Na O O In Na O O Na O Na In Na Na O", "tags": "11101111001111100001111010001011000001101101100001000001001011000110000121212121212221212211122211122221221121121221221211112211111121221221221111111111111111", "positions_angstrom": [[2.593, 8.954, 13.031], [2.767, 10.201, 10.506], [2.255, 4.686, 10.012], [6.349, 4.383, 5.722], [7.032, 8.954, 9.345], [4.08, 9.494, 13.425], [1.784, 3.883, 11.402], [4.477, 6.533, 14.81], [3.03, 7.819, 6.074], [0.044, 4.913, 8.452], [10.381, 0.245, 10.017], [8.109, 4.228, 11.723], [8.422, 10.0, 11.563], [5.644, 5.021, 11.877], [1.13, 9.289, 13.683], [4.617, 9.996, 6.242], [5.6, 1.878, 5.728], [1.66, 4.864, 8.508], [2.139, 3.711, 7.476], [2.549, 4.388, 12.696], [7.692, 7.509, 11.653], [6.524, 3.688, 11.592], [2.527, 9.746, 8.929], [7.954, 4.515, 5.986], [4.708, 7.878, 15.647], [3.749, 8.804, 8.423], [10.024, 2.492, 7.408], [2.183, 3.877, 5.855], [6.388, 3.195, 9.989], [4.959, 3.397, 7.801], [0.135, 8.102, 13.887], [9.375, 3.312, 11.344], [3.728, 3.622, 5.425], [8.817, 10.15, 6.122], [9.662, 0.844, 5.39], [1.021, 2.878, 5.26], [1.15, 9.013, 8.42], [6.403, 2.448, 12.543], [6.443, 6.425, 9.151], [2.187, 6.271, 7.913], [0.195, 4.2, 11.62], [2.772, 1.304, 10.075], [5.723, 0.973, 8.2], [9.467, 8.368, 9.809], [2.435, 0.853, 8.496], [6.803, 7.678, 8.273], [1.872, 5.429, 5.447], [10.202, 9.527, 8.904], [5.679, 7.827, 7.104], [3.801, 1.123, 16.978], [5.149, 3.364, 6.173], [10.038, 2.383, 5.78], [9.385, 9.998, 7.623], [8.171, 4.303, 7.601], [5.798, 0.552, 6.618], [4.178, 2.074, 10.037], [9.48, 3.697, 8.349], [8.848, 3.365, 5.24], [9.468, 1.87, 12.034], [4.233, 8.568, 6.909], [8.03, 8.689, 10.624], [9.213, 3.057, 9.762], [7.244, 10.468, 6.239], [8.555, 5.945, 5.469], [9.135, 7.288, 6.189], [1.84, 2.29, 10.971], [5.386, 2.371, 9.008], [8.223, 7.359, 7.548], [0.26, 7.228, 6.366], [1.817, 6.752, 6.402], [8.934, 8.699, 5.387], [9.824, 0.35, 11.558], [0.85, 1.181, 22.324], [5.05, 4.691, 18.53], [3.445, 2.931, 21.239], [10.018, 8.04, 18.518], [8.693, 6.431, 21.216], [0.749, 6.198, 18.554], [2.328, 4.68, 20.944], [8.84, 6.416, 19.162], [7.574, 4.682, 20.931], [3.031, 4.71, 14.664], [4.816, 2.935, 22.713], [7.258, 9.925, 22.749], [6.11, 1.18, 22.335], [9.338, 9.946, 18.949], [3.446, 6.433, 21.236], [9.9, 4.698, 18.628], [8.691, 9.931, 21.215], [2.002, 2.929, 22.76], [6.3, 4.613, 16.882], [1.318, 8.493, 17.622], [4.068, 9.295, 15.124], [6.11, 4.681, 22.333], [10.06, 2.931, 22.691], [0.854, 4.678, 22.326], [1.457, 10.116, 15.101], [8.854, 4.698, 16.891], [1.854, 6.106, 15.682], [4.855, 1.187, 20.754], [4.856, 8.181, 20.752], [7.259, 6.431, 22.747], [2.001, 6.431, 22.753], [3.663, 9.88, 19.063], [7.574, 8.18, 20.928], [10.102, 1.184, 20.734], [4.571, 3.642, 14.804], [8.811, 2.947, 19.08], [10.103, 8.185, 20.736], [3.791, 8.017, 17.069], [4.265, 0.562, 13.257], [6.112, 8.178, 22.331], [7.422, 6.373, 16.607], [7.258, 2.932, 22.749], [0.854, 8.182, 22.324], [6.169, 6.521, 18.464], [3.443, 9.934, 21.236], [4.814, 9.934, 22.708], [7.531, 6.449, 14.632], [2.0, 9.932, 22.757], [2.508, 9.928, 16.771], [3.71, 6.446, 19.138], [4.976, 1.057, 18.654], [6.201, 9.968, 18.506], [10.061, 6.432, 22.69], [4.814, 6.433, 22.712], [3.435, 4.688, 17.262], [5.168, 8.253, 18.689], [6.15, 8.087, 16.344], [2.356, 6.53, 17.506], [6.159, 2.749, 18.584], [2.472, 2.753, 17.336], [8.692, 2.932, 21.216], [10.13, 1.333, 18.535], [2.327, 1.183, 20.941], [10.103, 4.679, 20.738], [8.914, 7.758, 16.907], [2.33, 8.185, 20.943], [4.853, 4.686, 20.753], [0.807, 3.228, 18.372], [10.058, 9.937, 22.69], [7.574, 1.18, 20.938], [9.11, 1.566, 16.894], [7.523, 2.941, 17.103], [0.26, 1.613, 15.004], [1.881, 3.242, 15.511], [0.365, 10.414, 12.709], [5.424, 1.918, 14.238], [4.632, 5.576, 9.855], [3.674, 2.866, 19.091], [1.352, 0.881, 17.585], [10.212, 6.352, 15.046], [6.662, 1.688, 15.875], [7.719, 10.017, 16.818], [6.195, 6.648, 13.027], [8.371, 5.926, 10.082], [8.527, 8.443, 13.595], [5.288, 8.522, 12.994]]}, "structure_after_r2SCAN": {"cell_angstrom": [10.5, 10.5, 28.0], "elements": "O O O O O Si Si O O O O O O O Si O O Si O O O Si Si Si Si O O Si O O O Si O Si O O O O O O O Si O O O Si O Si O O Si Si O O Si O Si O O Si Si O O O Si O Si O O Si O Si Hf Hf Hf Hf Hf O O O O Hf O O Hf O Hf Hf Hf O O O O Hf O Hf O O O O O O O O O O O O O O O Hf Hf O Hf O Hf O O O Hf O Hf O O O O Hf O Hf O Hf Hf Hf O O O O O O O O O Hf Na O O In Na O O Na O Na In Na Na O", "tags": "11101111001111100001111010001011000001101101100001000001001011000110000121212121212221212211122211122221221121121221221211112211111121221221221111111111111111", "positions_angstrom": [[2.47, 8.649, 12.56], [2.733, 10.237, 10.437], [2.232, 4.694, 9.992], [6.349, 4.383, 5.722], [7.017, 8.956, 9.311], [3.952, 9.214, 12.916], [1.736, 3.817, 11.297], [4.414, 6.244, 14.356], [3.03, 7.819, 6.074], [0.044, 4.913, 8.452], [10.331, 0.285, 9.947], [8.061, 4.087, 11.793], [8.315, 10.026, 11.471], [5.56, 4.778, 11.731], [1.023, 8.903, 13.27], [4.617, 9.996, 6.242], [5.6, 1.878, 5.728], [1.66, 4.864, 8.508], [2.139, 3.711, 7.476], [2.672, 4.209, 12.487], [7.722, 7.46, 11.586], [6.497, 3.47, 11.628], [2.524, 9.749, 8.88], [7.954, 4.515, 5.986], [4.606, 7.6, 15.181], [3.749, 8.804, 8.423], [10.024, 2.492, 7.408], [2.183, 3.877, 5.855], [6.453, 2.953, 10.03], [4.959, 3.397, 7.801], [0.052, 7.684, 13.271], [9.365, 3.259, 11.366], [3.728, 3.622, 5.425], [8.817, 10.15, 6.122], [9.662, 0.844, 5.39], [1.021, 2.878, 5.26], [1.15, 9.013, 8.42], [6.384, 2.304, 12.681], [6.448, 6.421, 9.159], [2.187, 6.271, 7.913], [0.174, 4.17, 11.677], [2.725, 1.317, 9.96], [5.723, 0.973, 8.2], [9.466, 8.378, 9.804], [2.451, 0.837, 8.384], [6.803, 7.678, 8.273], [1.872, 5.429, 5.447], [10.202, 9.527, 8.904], [5.679, 7.827, 7.104], [3.592, 0.819, 16.349], [5.149, 3.364, 6.173], [10.038, 2.383, 5.78], [9.385, 9.998, 7.623], [8.171, 4.303, 7.601], [5.798, 0.552, 6.618], [4.096, 2.145, 9.977], [9.48, 3.697, 8.349], [8.848, 3.365, 5.24], [9.491, 1.809, 12.039], [4.233, 8.568, 6.909], [8.008, 8.672, 10.588], [9.228, 3.079, 9.775], [7.244, 10.468, 6.239], [8.555, 5.945, 5.469], [9.135, 7.288, 6.189], [1.694, 2.264, 10.776], [5.369, 2.344, 9.001], [8.223, 7.359, 7.548], [0.26, 7.228, 6.366], [1.817, 6.752, 6.402], [8.934, 8.699, 5.387], [9.748, 0.298, 11.469], [0.628, 0.862, 21.707], [4.845, 4.392, 17.983], [3.222, 2.612, 20.622], [9.834, 7.749, 17.944], [8.471, 6.112, 20.599], [0.556, 5.906, 18.067], [2.106, 4.36, 20.327], [8.595, 6.089, 18.478], [7.351, 4.362, 20.314], [2.996, 4.462, 14.43], [4.593, 2.616, 22.096], [7.035, 9.606, 22.132], [5.887, 0.86, 21.718], [9.128, 9.646, 18.354], [3.223, 6.113, 20.62], [9.789, 4.374, 18.037], [8.469, 9.611, 20.598], [1.78, 2.609, 22.144], [6.17, 4.296, 16.399], [1.164, 8.198, 17.219], [4.043, 9.013, 14.603], [5.888, 4.361, 21.716], [9.838, 2.611, 22.074], [0.632, 4.359, 21.709], [1.341, 9.608, 14.723], [8.722, 4.357, 16.33], [1.67, 5.873, 15.173], [4.633, 0.868, 20.137], [4.633, 7.862, 20.136], [7.036, 6.112, 22.13], [1.778, 6.112, 22.136], [3.487, 9.597, 18.386], [7.352, 7.861, 20.312], [9.88, 0.865, 20.118], [4.308, 3.119, 14.796], [8.611, 2.631, 18.462], [9.88, 7.866, 20.119], [3.616, 7.704, 16.522], [4.163, 0.297, 12.811], [5.889, 7.859, 21.714], [7.359, 6.058, 16.254], [7.036, 2.613, 22.132], [0.632, 7.863, 21.707], [5.977, 6.205, 17.964], [3.221, 9.615, 20.619], [4.592, 9.615, 22.091], [7.423, 6.13, 14.285], [1.777, 9.612, 22.14], [2.396, 9.611, 16.38], [3.519, 6.146, 18.564], [4.911, 0.818, 17.949], [6.055, 9.656, 18.1], [9.839, 6.113, 22.074], [4.592, 6.113, 22.096], [3.208, 4.442, 16.721], [5.009, 7.967, 18.126], [6.018, 7.803, 15.935], [2.135, 6.282, 17.003], [6.012, 2.548, 18.224], [2.283, 2.43, 16.746], [8.469, 2.612, 20.599], [9.943, 1.015, 17.924], [2.104, 0.864, 20.324], [9.88, 4.36, 20.121], [8.774, 7.578, 16.305], [2.107, 7.865, 20.326], [4.63, 4.366, 20.136], [0.633, 2.885, 17.841], [9.836, 9.617, 22.073], [7.351, 0.861, 20.321], [8.917, 1.275, 16.279], [7.351, 2.648, 16.706], [0.159, 1.276, 14.434], [1.588, 3.037, 15.012], [0.28, 10.22, 12.539], [5.162, 1.467, 14.114], [4.62, 5.489, 9.761], [3.508, 2.55, 18.454], [1.162, 0.577, 17.029], [10.142, 5.692, 14.106], [6.202, 1.144, 15.972], [7.553, 9.703, 16.421], [6.138, 6.491, 12.694], [8.384, 5.876, 10.074], [8.512, 8.103, 13.74], [5.11, 8.253, 12.367]]}, "run_times": ["melt and quench of 2 cells with the learned potential PET-MAD, 64 runs (158 atoms): 2,750 to 7,012 s each on 4 vCPUs (AMD EPYC, Intel Xeon).", "r²SCAN relaxation, 126 runs (158 atoms): 117 to 786 s each on 16 vCPUs (AMD EPYC, Intel Xeon).", "HSE06 single point, 4 runs (158 atoms): 365 to 646 s each on 16 vCPUs (AMD EPYC)."]}